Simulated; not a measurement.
{"material": "amorphous Hf oxynitride with 49% N", "nominal_atomic_percent": {"Hf": 38.37, "N": 30.2, "O": 31.43}, "how_its_cells_were_made": "The learned potential PET-MAD-S 1.6 cooled 6 melts of about 99 atoms (starting temperature 4400 to 4500 K) at 98 to 99 K/ps, with its pressure corrected to DFT's, to 45% of their starting temperature, and then to 300 K in a few ps. VASP, in r²SCAN+rVV10 without spin, then relaxed each glass's atoms and volume at 0 K. Springs kept the hot anions from pairing. So fast a quench leaves more disorder than a real glass has, and the composition may really crystallise or unmix.", "cells": 6, "density": {"method": "The volume that VASP's r²SCAN+rVV10 gave after the learned potential's quench.", "known_error": "It was 4% from the measured density (root mean square) in 45 oxide glasses and dense films.", "g_per_cm3": 10.1}, "thermal_conductivity": {"method": "Calculated by the harmonic theory of Allen and Feldman, in r²SCAN+rVV10 without spin, by our plane-wave PAW DFT code. That relaxed each cell's atoms again at its volume, to 0.003 eV/Å, and found its force constants by perturbation theory, at 500 eV and Γ. They were interpolated to 4×4×4 wavevectors, with the long-ranged forces of the Born charges. A mode's diffusivity sums its couplings to the others by the heat flux, and we gave that sum's delta function a Gaussian's standard deviation of 1.1 to 1.2 meV, which is four spacings of the lower half of the modes. The modes have Bose–Einstein statistics, and the structure is frozen at every temperature. Anharmonicity, the long free paths of sound waves, any electrons' heat and a film's interfaces are left out.", "known_error": "It usually reads low, and it failed its check on films. For about 55 bulk oxide glasses at room temperature, it gave a median 0.8 of the measured value, and 0.65 to 1.1 for eight in ten. About a quarter of those were measured as diffusivities, which we multiplied by our own heat capacities. For 19 oxide and nitride films the median was 0.8 too, but that range was 0.5 to 1.6, and it predicted the changes between one laboratory's films no better than assuming none. In–Zn and In–Ga–Zn oxides read 0.45 to 0.75, and no oxide of Hf or Zr could be checked. Other temperatures are nearly unchecked, and the cold values can be much lower still, as Si₃N₄'s was at 100 K.", "numerical_tests": "In tests on three to fourteen oxide cells each, other k-points, a higher cutoff or HSE06 moved the value at 300 K by under 2%. Twice the atoms moved Al₂O₃'s by 2%, and SiO₂'s by −1 ± 8%. VASP's force constants, with our own sum, agreed within 3% in two cells.", "cautions": ["Some of these results are doubtful; see the notes after them."], "at_300_k_w_per_m_k": 0.835, "its_standard_error_over_the_cells": 0.008, "by_cell_at_300_k_w_per_m_k": {"1": 0.854, "2": 0.808, "3": 0.859, "4": 0.835, "5": 0.821, "6": 0.832}, "thermal_diffusivity_at_300_k_mm2_per_s": 0.34, "by_temperature_w_per_m_k": {"100 K": 0.425, "150 K": 0.571, "200 K": 0.686, "250 K": 0.772, "300 K": 0.835, "400 K": 0.914, "500 K": 0.959, "600 K": 0.986}, "notes_on_the_results": {"cautions": ["In cell 2, the Bragg reflections are near or over our limit for a glass, so there may be some crystalline order."]}}, "minimum_thermal_conductivity": {"method": "Cahill and Pohl's formula, for comparison, with the speeds of sound from Voigt's averages of VASP's r²SCAN+rVV10 elastic constants. For those a learned potential proposed how the ions follow a strain.", "known_error": "For about 75 oxides and nitrides, the value at 300 K was a median 1.0 times the measured one, and 0.7 to 1.6 for eight in ten. Such cells' Young's moduli average about a fifth under the measured ones, so the speeds are probably a tenth low.", "longitudinal_and_transverse_speeds_km_per_s": [4.86, 2.5], "at_300_k_w_per_m_k": 0.9, "at_high_temperature_w_per_m_k": 1.0}, "thermodynamics": {"method": "Our harmonic sums over the same r²SCAN+rVV10 modes of our DFT code, at constant volume.", "known_error": "They weren't checked against measurements. They leave out anharmonicity, expansion, the glass transition and the configurational entropy.", "heat_capacity_j_per_g_k": {"100 K": 0.108, "150 K": 0.155, "200 K": 0.192, "250 K": 0.221, "300 K": 0.243, "400 K": 0.27, "500 K": 0.286, "600 K": 0.296}, "vibrational_entropy_at_300_k_j_per_k_and_mole_of_atoms": 20.9, "zero_point_energy_mev_per_atom": 67.5}, "vibrations": {"method": "Our sums over the same harmonic r²SCAN+rVV10 modes and Allen–Feldman diffusivities of our DFT code, with the cells pooled. A participation ratio is 1 where all atoms share a mode's energy equally.", "known_error": "They weren't checked against measurements. In four cells of various glasses, VASP's wavenumbers agreed within about 5 cm⁻¹ (root mean square). So small a cell describes the lowest band poorly, and overstates a localised mode's participation ratio.", "columns": ["per cent of the modes", "their mean diffusivity in mm²/s", "per cent of the conductivity at 300 K", "their mean participation ratio at Γ", "per cent of the infrared intensity at Γ, by the Born charges of every cell"], "by_wavenumber_per_cm": {"0 to 50": [1.9, 0.818, 6.1, 0.19, 0.2], "50 to 100": [9.4, 0.445, 16.1, 0.25, 0.9], "100 to 150": [12.1, 0.387, 17.6, 0.27, 1.6], "150 to 200": [9.4, 0.359, 12.4, 0.3, 2.8], "200 to 250": [7.8, 0.221, 6.1, 0.3, 4.3], "250 to 300": [5.0, 0.203, 3.4, 0.24, 11.9], "300 to 350": [5.2, 0.285, 4.7, 0.26, 14.1], "350 to 400": [5.8, 0.34, 5.9, 0.27, 15.4], "400 to 450": [6.1, 0.351, 6.0, 0.28, 13.0], "450 to 500": [6.8, 0.337, 5.9, 0.3, 9.7], "500 to 550": [7.0, 0.304, 5.0, 0.29, 8.5], "550 to 600": [6.0, 0.282, 3.6, 0.28, 6.4], "600 to 650": [4.4, 0.295, 2.5, 0.27, 4.3], "650 to 700": [3.6, 0.313, 1.9, 0.27, 2.1], "700 to 750": [3.8, 0.279, 1.7, 0.22, 1.9], "750 to 800": [3.1, 0.18, 0.8, 0.15, 1.2], "800 to 850": [1.9, 0.094, 0.2, 0.08, 1.1], "850 to 900": [0.5, 0.032, 0.0, 0.04, 0.3], "900 to 950": [0.1, 0.023, 0.0, 0.02, 0.1]}}, "dielectric_response": {"method": "Perturbation theory in r²SCAN+rVV10 by our DFT code, on a shifted 2×2×2 mesh, with the ions' part from the harmonic modes at Γ. One soft mode can dominate that part in a cell, so these are medians over every cell.", "known_error": "These weren't themselves checked against measurements. In 356 oxide cells both constants were a median 2% above those of a method in VASP, whose static constant erred by about 25% against measured oxides. That one was 1.6 to 1.8 times too high for five of nine films with much La or Zr, and only 0.4 to 0.6 of the four highest measured constants, those of Nb₂O₅, SrTa₂O₆, LaLuO₃ and a bismuth borate.", "electronic_dielectric_constant": 6.01, "static_dielectric_constant": 27.7, "mean_born_charges_e": {"Hf": 4.91, "N": -3.36, "O": -2.76}}, "run_times": ["r²SCAN+rVV10 relaxation, perturbation theory with a field and Allen–Feldman sums in our DFT code, 6 runs (99 atoms): 854 to 1,243 s each on 16 vCPUs (AMD EPYC, Intel Xeon)."]}